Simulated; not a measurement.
{"formula": "Ho2CdGe2", "space_group": "P4/mbm", "property": "surface energy and work function", "of": {"face": "(1 1 0)", "terminations": ["Ho, with 2 Cd at 0.73 Å beneath it as cut", "Ge, with Ho2Ge2 at 1.25 Å beneath it as cut"]}, "method": {"name": "r²SCAN on a slab", "program": "our DFT code", "known_error": "In our r²SCAN tests, work functions were 0.2 eV too low on average and up to 0.7 (37 faces of 16 crystals), and five elements' mean surface energies within 21% of measurement; compounds' are untested."}, "notes": ["The surface stress is rough: in our test on one face of a metal, it went from 0.8 to 1.9 N/m with the mesh and the thickness.", "The cut breaks 14.1 Ho–Ge (2.92 to 3.04 Å), 9.4 Cd–Ge (2.88 Å), 9.4 Ho–Cd (3.38 Å) and 2.3 Ho–Ho (3.66 Å) bonds per nm², for the two new faces together.", "The slab's two sides differ, so its energy and stress are their means, and any pair of numbers is in the order of the terminations.", "The slab is bare and stoichiometric. A learned potential (PET-OMat) chose its cut and starting positions, from which r²SCAN relaxed it, with its middle held. A reconstruction may have been missed, and no other thickness was tried.", "The remaining notes are on the crystal's structure and ground state.", "Ho is calculated as trivalent, with its 4f electrons held in the core, so their moment and levels are left out. Its PAW file is pslibrary's, regenerated with an added f projector that was set by agreement with VASP."], "structure": {"cell": {"a": 7.248, "c": 4.156}, "sites": [["Ho", "4g", 0.1784, 0.6784, 0], ["Cd", "2b", 0, 0, 0.5], ["Ge", "4h", 0.3785, 0.8785, 0.5]], "relaxed_in": "r²SCAN", "starting_structure": "a calculated one from the Open Quantum Materials Database", "slab": {"atoms": 30, "thickness_A": 15.4, "surface_cell": {"a": 4.16, "b": 10.25, "gamma": 90.0}}}, "values": {"mean_surface_energy_J_per_m2": 1.27, "work_function_eV": [3.49, 4.38], "mean_tensile_surface_stress_averaged_over_directions_N_per_m": 1.5, "outer_atoms_move_out_from_slab_middle_A": [{"Ho": -0.11}, {"Ge": -0.03}]}, "ground_state": {"method": "r²SCAN", "program": "our DFT code", "energy_above_hull_meV_per_atom": 0, "magnetic_order_without_4f_moments": "none"}, "notes_on_the_results": {"notes": ["Another cut of this face gives 1.25 J/m²."]}, "run_times": {"this_property": ["The learned potential PET-OMat, first guess at the structure, which DFT may not use (10 atoms): 8 s on 4 vCPUs (Intel Xeon).", "The learned potential PET-OMat, screening and relaxations of candidate slabs, 4 runs (at most 112 atoms): from 25 s (1 face) to 2.3 min (11 faces) on 16 vCPUs, summing to 3.9 min.", "Our DFT code, r²SCAN relaxation in a fixed cell, 5 runs (cell with vacuum): from 31 s (30 atoms, 36 k-points, 6 steps) to 1.9 min (30 atoms, 36 k-points, 5 steps) on 16 vCPUs, summing to 5.8 min.", "Our DFT code, r²SCAN single point, 9 runs: from 7 s (10 atoms, 1,024 k-points) to 2.7 min (40 atoms, 52 k-points, cell with vacuum) on 16 vCPUs, summing to 8.5 min.", "Together these used 4.9 vCPU-hours.", "These runs were for 5 cuts of its faces together."]}}